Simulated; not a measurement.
{"formula": "Y8PSe3S4", "space_group": "R-3m", "property": "electric field gradients and quadrupole couplings", "method": {"name": "r²SCAN", "program": "dft", "known_error": "In our tests on 74 crystals, 83 quadrupole couplings of various elements lay typically 10% from the measured ones, and within 25% four times in five, though small ones can be far off."}, "notes": ["The gradients are for atoms at rest. Vzz is the tensor's principal value of largest size. A coupling is the size of eQVzz/h, for the isotope's tabulated quadrupole moment Q (Stone, IAEA, INDC(NDS)-0833, 2021). A site's number counts its element's sites in the structure's order."], "caution": "Some of these results are doubtful; see the notes after them.", "structure": {"cell": {"a": 7.979, "c": 19.509}, "sites": [["Y", "6c", 0, 0, 0.242], ["Y", "18h", 0.1583, 0.8417, 0.0864], ["P", "3a", 0, 0, 0], ["Se", "9e", 0.5, 0, 0], ["S", "3b", 0, 0, 0.5], ["S", "9d", 0.5, 0, 0.5]], "relaxed_in": "r²SCAN", "starting_structure": "a calculated one from the Alexandria database"}, "values": {"sites": {"Y1": {"Vzz_1e21_V_per_m2": -0.22, "asymmetry": 0.0}, "Y2": {"Vzz_1e21_V_per_m2": -2.19, "asymmetry": 0.2}, "P": {"Vzz_1e21_V_per_m2": -0.02}, "Se": {"Vzz_1e21_V_per_m2": 1.52, "asymmetry": 0.26}, "S1": {"Vzz_1e21_V_per_m2": -0.72, "asymmetry": 0.0, "Vzz_axis": "along c", "isotope": "33S", "quadrupole_coupling_size_MHz": 1.21, "highest_NQR_line_MHz": 0.603}, "S2": {"Vzz_1e21_V_per_m2": -0.55, "asymmetry": 0.08, "Vzz_axis": "at 79° to its shortest bond (to Y)", "isotope": "33S", "quadrupole_coupling_size_MHz": 0.922, "highest_NQR_line_MHz": 0.462}}}, "ground_state": {"method": "r²SCAN", "program": "dft", "energy_above_hull_meV_per_atom": 10, "magnetic_order": "none"}, "notes_on_the_results": {"notes": ["By Löwdin's projections, S1's p orbital along the axis of Vzz holds 1.62 electrons, and the two across it 1.60 each on average; S2's p orbital along the axis of Vzz holds 1.56 electrons, and the two across it 1.56 each on average. These counts move charge from anions to cations, so they compare only between sites with like neighbours, and to about 0.03 electron. In our tests an imbalance of under 0.2 electron followed the gradient poorly.", "At Y1, Y2, P and Se, a coarser mesh of k-points may change the gradient by up to a quarter, or by 0.04 × 10²¹ V/m² where it is small.", "At P the asymmetry comes out as 0.00. Only Vzz is given as a value, and it shows only that the gradient is near zero, since in a metal so small a one may be mostly the k-mesh's noise."]}, "run_times": {"this_property": ["r²SCAN single point with electric field gradients, 2 runs (16 atoms): 11 s (7×7×7 k-mesh) and 14 s (8×8×8 k-mesh) on 16 vCPUs (AMD EPYC).", "r²SCAN single point (16 atoms, 676 k-points): 23 s on 16 vCPUs (AMD EPYC).", "Together these used 13 vCPU-minutes."]}}